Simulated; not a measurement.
{"formula": "Mg2Au8Al", "space_group": "Immm", "property": "Bader charges", "method": {"name": "r²SCAN, with Bader's analysis of the density", "program": "our DFT code", "known_error": "In our tests on over 100 crystals, our DFT code's and VASP's mean charges of an element differed by 0.01 e in the median, and by about 0.3 e at most, in perchlorates, where our DFT code's match a calculation with all the electrons."}, "notes": ["Sites are numbered by element in the order of the structure's list, and are given only where an element's atoms differ by 0.05 e or more.", "A Bader charge is not an oxidation state: in a salt it's usually smaller, and in an alloy it also counts how the atoms share the space.", "Our own script averages the atoms' charges, and gives any maximum of the density on a bond between two like atoms of a non-metal or metalloid to those atoms.", "Electrons between the atoms, as in an electride, count as an atom's unless the density has a maximum there.", "The values leave out spin–orbit coupling."], "structure": {"cell": {"a": 4.544, "b": 6.232, "c": 13.649}, "sites": [["Mg", "4i", 0, 0, 0.1905], ["Au", "4g", 0, 0.241, 0], ["Au", "4j", 0.5, 0, 0.3176], ["Au", "8l", 0, 0.2739, 0.3649], ["Al", "2c", 0.5, 0.5, 0]], "relaxed_in": "r²SCAN", "starting_structure": "a calculated one from the Alexandria database"}, "values": {"mean_charges_e": {"Mg": 1.65, "Au": -0.67, "Al": 2.05}, "charges_of_unlike_sites_e": {"Au1": -0.55, "Au2": -0.48, "Au3": -0.83}, "mean_basin_volumes_Å3": {"Mg": 5.5, "Au": 22.0, "Al": 5.8}}, "ground_state": {"method": "r²SCAN", "program": "our DFT code", "energy_above_hull_meV_per_atom": 22, "magnetic_order": "none"}, "run_times": {"this_property": ["Our DFT code, r²SCAN single point with Bader charges (11 atoms, 480 k-points): 38 s on 4 vCPUs (AMD EPYC)."]}}